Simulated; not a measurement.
{"formula": "CdGa4As4S", "space_group": "R3m", "property": "point defect", "of": {"defect": "As vacancy", "site": ["As", "3a", 0, 0, 0.0521]}, "method": {"name": "DD-RSH-CAM supercell at one k-point, with the atoms held where r²SCAN left them after a search in PBEsol, and corrected for its size", "program": "VASP 6.6.1, with our DFT code for the band gap and the permittivities, and pydefect 0.10.1 for the correction", "known_error": "Seven anion vacancies' levels were 0.2 eV from measured ones on average."}, "caution": "Some of these results are doubtful; see the notes after them.", "values": {"host_band_gap_eV": 1.42, "stable_charges": [3, 1, -1], "further_charges_may_be_stable": true, "transition_levels": [{"charges": "+3/+1", "above_valence_band_eV": 0.25, "below_conduction_band_eV": 1.18}, {"charges": "+1/-1", "above_valence_band_eV": 1.1, "below_conduction_band_eV": 0.33}]}, "structure": {"cell": {"a": 4.02, "c": 49.762}, "sites": [["Cd", "3a", 0, 0, 0], ["Ga", "3a", 0, 0, 0.1997], ["Ga", "3a", 0, 0, 0.4016], ["Ga", "3a", 0, 0, 0.5984], ["Ga", "3a", 0, 0, 0.8006], ["As", "3a", 0, 0, 0.0521], ["As", "3a", 0, 0, 0.2492], ["As", "3a", 0, 0, 0.4512], ["As", "3a", 0, 0, 0.8502], ["S", "3a", 0, 0, 0.6447]], "relaxed_in": "r²SCAN", "starting_structure": "a calculated one from the Materials Project"}, "ground_state": {"method": "r²SCAN", "program": "our DFT code", "energy_above_hull_meV_per_atom": 7, "magnetic_order": "none"}, "notes_on_the_results": {"notes": ["Charges from +3 to −3 were calculated, in a supercell of 70 atoms whose images lie 10.6 Å apart. There, at one mean-value k-point, away from Γ, VASP relaxed 23 defect structures with PBEsol, and then, with r²SCAN, the best at each charge that the defect held. A relaxation stops, often at its first step in the second functional, once it is predicted to gain under 4 meV more in the first or 8 meV in the second, and that gain is counted. One that runs out of steps may have up to 50 meV left. The size correction (after Kumagai and Oba) uses a static permittivity of 12.7 to 13.0 by axis. Of three sites it is on the one that is lowest at a charge of +3, by 0.65 and 0.81 eV in PBEsol. Its other charges were started only there, and on another site its levels may differ. Of the four sites that As has, only three were calculated.", "VASP then ran DD-RSH-CAM on six of the defect's structures and on the perfect cell, with the atoms held. Those are the states that were stable in r²SCAN or might become so, and the hybrid hasn't tested any other charge. The valence-band top is the perfect cell's highest level, moved by r²SCAN's step from its k-point to the true top, and the gap of 1.4 eV is DD-RSH-CAM's by our DFT code. DD-RSH-CAM's share of exact exchange falls from 100% at short range to 10% at long range, which is the inverse of the crystal's electronic permittivity, and is half way between at 0.4 Å.", "As the Fermi level rises through the gap, the defect's charge goes from +3 to +1, then −1. (+3/+1) lies 0.25 eV above the valence-band top and 1.18 eV below the conduction-band bottom. It takes more than one electron at once (negative U), and there the charge +2 lies 0.29 eV higher. (+1/−1) lies 1.10 eV above the valence-band top and 0.33 eV below the conduction-band bottom. It takes more than one electron at once, but there the charge 0 lies 0.03 eV higher, so near that a negative U isn't shown.", "Counting from the valence-band top, the study from r²SCAN's energies, in HSE06's gap of 1.2 eV, has (+3/+1) at 0.04 eV; (+1/0) at 0.72 eV; (0/−1) at 0.77 eV. That puts (+3/+1) 1.20 eV, (+1/0) 0.52 eV and (0/−1) 0.47 eV below HSE06's conduction-band bottom.", "At a charge of +3, its 3 nearest Ga (at first 2.46 Å away) move about 0.55 Å outwards, and its nearest Cd (at first 2.59 Å away) moves about 0.8 Å outwards. At a charge of +1, its 3 nearest Ga (at first 2.46 Å away) move by up to 0.5 Å outwards and 0.3 Å inwards, and its nearest Cd (at first 2.59 Å away) moves about 0.8 Å inwards. At a charge of −1, one Cd atom nearby moves 2.4 Å, into the empty site, and then has 3 Ga at 2.52 to 2.73 Å.", "That near the valence-band top, and at so high a charge, (+3/+1) may not lie in the gap at all, given the error of the correction for the cell's size.", "At a charge of −1 it has in effect become Cd on As's site beside a vacancy of Cd. No barrier to that change was calculated, so a plain vacancy may persist, with other levels. Only the nearest neighbours are listed, so longer bonds may be left out.", "The study in r²SCAN has these doubts, which the hybrid hasn't tested. With the Fermi level at the valence-band top, S on As's site and a distant vacancy of S together cost 0.7 eV less, so there this vacancy may turn into such a pair.", "The remaining notes are on the crystal's structure and ground state.", "At its size, the gap in r²SCAN is typically 20 to 40% too narrow, by our tests, and can be under half the real one."]}, "run_times": {"this_property": ["Our DFT code, r²SCAN DFPT permittivity and Born charges with their ground state (10 atoms, 121 k-points, 484-point k-mesh for the density and further k-points of its own for the field's response): 2.8 min on 16 vCPUs (AMD EPYC).", "Our DFT code, RPA@r²SCAN dielectric matrix at one q-point with its ground state (10 atoms, 4 k-points, 968 empty bands, 150 eV screening cutoff): 18 s on 16 vCPUs (AMD EPYC).", "Our DFT code, DD-RSH-CAM single point (10 atoms, 100 k-points): 74 min on 16 vCPUs (AMD EPYC).", "Our DFT code, r²SCAN single point (10 atoms, 49 k-points): 11 s on 4 vCPUs (AMD EPYC).", "Our DFT code, HSE06 single point (10 atoms, 100 k-points): 47 min on 16 vCPUs (AMD EPYC).", "Our DFT code, r²SCAN single point with band energies (10 atoms, 100 k-points, bands at 4 k-points): 13 s on 4 vCPUs (AMD EPYC).", "Our DFT code, r²SCAN DFPT Γ-point phonons, permittivity and Born charges with their ground state (10 atoms, 121 k-points, 484-point k-mesh for the density and further k-points of its own for the field's response): 3.7 min on 16 vCPUs (AMD EPYC).", "pydefect, finite-size charge corrections, 31 runs: 2 to 3 s each on 4 vCPUs, summing to 69 s.", "Its runs, timed or not, include those on the perfect crystal, and the semilocal search for the defect's structures."]}}